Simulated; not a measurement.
{"formula": "C9H9CrNO7", "space_group": "Cc", "property": "relaxed structure and formation energy", "method": {"name": "r²SCAN+rVV10", "program": "dft", "known_error": "On molecular and organic crystals with hydrogen in our tests, none with a Hubbard U, it put 14 formation energies 0.1 eV per atom below their measured enthalpies, and made volumes 5% too small, on average. Its competing phases and elements may have used any of our builds. Put on one zero, their energies agreed within 0.13 meV per atom in nine of ten, but about one magnetic run in fifty ended in another state."}, "notes": ["The hull is built from a list of measured and predicted phases of these elements, in the same method. Most of those were relaxed by a learned potential and then loosely by DFT, which in a few left the potential's cell as it was.", "In our tests the cohesive energies of 22 transition metals missed by 0.4 eV per atom on average, and a compound carries its elements' errors in proportion.", "The formation energy leaves out zero-point energy, which matters with so much hydrogen, and in our tests those of compounds rich in N–H bonds lay 0.06 to 0.19 eV per atom below their measured enthalpies.", "The cohesive energy is relative to free atoms, and not to free molecules.", "An organic compound can lie far above the hull and still keep, since its bonds change only over high barriers.", "The groups are judged by their atoms' distances, and leave out bonds to metals.", "A label such as H1 counts that element's sites, in the structure's order.", "Our list of phases has no other structure of this formula, so none was compared.", "In a crystal of molecules, the gap in r²SCAN+rVV10 was typically 35 to 45% narrower than by G₀W₀ in our tests."], "values": {"formation_energy_eV_per_atom": -0.551, "energy_above_hull_meV_per_atom": 318, "cohesive_energy_eV_per_atom": 4.95, "band_gap_eV": 2.85, "gap_is_direct": false, "least_direct_gap_eV": 2.87, "density_g_per_cm3": 1.7, "volume_Å3_per_atom": 10.65, "magnetic_order": "none", "covalent_groups_of_non_metals_per_formula_unit": {"C4H9NO2": 1, "CO": 5}, "dimensions_of_bonding": 0, "is_polar": true, "nearest_neighbours_Å": {"N–H": 1.01, "H–C": 1.09, "C–O": 1.14, "Cr–C": 1.83}, "neighbours": {"N": "2 H at 1.01 and 1.02 Å (106° apart), 1 C at 1.46 Å and 1 Cr at 2.18 Å (C–N–Cr 118°)", "H1, H3, H4, H5, H6, H7 and H9": "1 C at 1.09 Å", "H2": "1 N at 1.02 Å, facing 1 O at 1.99 Å (N–H···O 140°)", "H8": "1 N at 1.01 Å, facing 1 O at 2.28 Å (N–H···O 128°)", "Cr": "5 C at 1.83 to 1.90 Å and 1 N at 2.18 Å [CrC₅N octahedron, uneven bonds, angles 86 to 93°]", "C1": "2 H at 1.09 Å (108° apart), 1 N at 1.46 Å and 1 C at 1.51 Å (N–C–C 113°)", "C2": "2 O at 1.21 and 1.32 Å (124° apart) and 1 C at 1.51 Å", "C3, C4, C5, C7 and C8": "1 O at 1.14 to 1.16 Å and 1 Cr at 1.83 to 1.90 Å (O–C–Cr 175 to 178°)", "C6": "2 H at 1.09 Å (108° apart), 1 O at 1.46 Å and 1 C at 1.50 Å (O–C–C 107°)", "C9": "3 H at 1.09 Å and 1 C at 1.50 Å", "O1, O2, O3, O4, O6 and O7": "1 C at 1.14 to 1.21 Å", "O5": "2 C at 1.32 and 1.46 Å (117° apart)"}, "lowest_mixture_of_other_formulas": [{"formula": "NH4HCO3", "space_group": "Pccn", "share_of_atoms": 0.37, "formation_energy_eV_per_atom": -0.965, "structure_is_from": "the Materials Project"}, {"formula": "C", "share_of_atoms": 0.287}, {"formula": "Cr(OH)3", "space_group": "R-3", "share_of_atoms": 0.259, "formation_energy_eV_per_atom": -1.597, "structure_is_by_analogy": true}, {"formula": "H2O", "space_group": "R-3", "share_of_atoms": 0.056, "formation_energy_eV_per_atom": -1.067, "structure_is_from": "the Materials Project"}, {"formula": "CO2", "space_group": "Pa-3", "share_of_atoms": 0.028, "formation_energy_eV_per_atom": -1.384, "structure_is_from": "the Materials Project"}], "energy_above_that_mixture_meV_per_atom": 318}, "structure": {"cell": {"a": 12.717, "b": 15.052, "c": 6.683, "beta": 115.96}, "sites": [["N", "4a", -0.0022, 0.088, 0.0001], ["H", "4a", 0.0252, 0.3888, 0.7869], ["H", "4a", 0.022, 0.036, 0.1087], ["H", "4a", 0.053, 0.4111, 0.5556], ["H", "4a", 0.0864, 0.1909, 0.9245], ["H", "4a", 0.1498, 0.1569, 0.2055], ["H", "4a", 0.3374, 0.0717, 0.813], ["H", "4a", 0.3842, -0.0027, 0.0413], ["H", "4a", 0.4631, 0.439, 0.3453], ["H", "4a", 0.478, 0.187, 0.0608], ["Cr", "4a", 0.3636, 0.3342, 0.5403], ["C", "4a", 0.106, 0.1334, 0.0345], ["C", "4a", 0.1879, 0.0746, 0.9852], ["C", "4a", 0.2512, 0.2666, 0.5697], ["C", "4a", 0.2688, 0.4354, 0.4933], ["C", "4a", 0.2904, 0.3158, 0.2276], ["C", "4a", 0.3758, 0.0673, 0.9945], ["C", "4a", 0.4284, 0.3616, 0.8441], ["C", "4a", 0.4518, 0.228, 0.5957], ["C", "4a", 0.4895, 0.1168, 0.1067], ["O", "4a", 0.1591, 0.0055, 0.8811], ["O", "4a", 0.1817, 0.2217, 0.5869], ["O", "4a", 0.2078, 0.4948, 0.4707], ["O", "4a", 0.2409, 0.3073, 0.0387], ["O", "4a", 0.2941, 0.1094, 0.0641], ["O", "4a", 0.4602, 0.3803, 0.0287], ["O", "4a", 0.4997, 0.1609, 0.634]], "relaxed_in": "r²SCAN+rVV10", "before_relaxation": {"source": "a measured one from the Crystallography Open Database", "space_group": "Cc", "cell": {"a": 12.898, "b": 15.422, "c": 6.811, "beta": 115.84}, "sites": [["N", "4a", 0, 0.0885, 0], ["H", "4a", 0.0142, 0.3942, 0.7645], ["H", "4a", 0.018, 0.0447, 0.0833], ["H", "4a", 0.0423, 0.4169, 0.5635], ["H", "4a", 0.0924, 0.1851, 0.9518], ["H", "4a", 0.1489, 0.1483, 0.1959], ["H", "4a", 0.3438, 0.07, 0.8342], ["H", "4a", 0.3813, 0.0032, 0.0345], ["H", "4a", 0.4697, 0.4313, 0.3683], ["H", "4a", 0.4775, 0.1716, 0.0636], ["Cr", "4a", 0.3676, 0.3359, 0.5408], ["C", "4a", 0.1091, 0.1315, 0.0403], ["C", "4a", 0.1879, 0.0744, 0.9854], ["C", "4a", 0.2543, 0.2708, 0.5697], ["C", "4a", 0.2744, 0.4358, 0.5004], ["C", "4a", 0.292, 0.3173, 0.2307], ["C", "4a", 0.3731, 0.0654, 0.9944], ["C", "4a", 0.4332, 0.3592, 0.8441], ["C", "4a", 0.4518, 0.2295, 0.5898], ["C", "4a", 0.4865, 0.1103, 0.1061], ["O", "4a", 0.1579, 0.0085, 0.8788], ["O", "4a", 0.185, 0.2289, 0.5869], ["O", "4a", 0.2149, 0.4935, 0.4815], ["O", "4a", 0.2418, 0.3074, 0.0475], ["O", "4a", 0.2938, 0.1071, 0.0644], ["O", "4a", 0.4647, 0.3738, 0.0257], ["O", "4a", 0.4955, 0.1631, 0.6242]]}}, "measured": ["Measured at 110 K: a = 12.898 Å, b = 15.422 Å, c = 6.811 Å and β = 115.84° (Inorganic Chemistry, 2010; COD 4316615). The relaxed volume is 5.7% smaller. In the measured cell, the relaxed fractional coordinates put every atom but H within 0.12 Å of its measured place, and every H within 0.24 Å. A measured place of H is often rough, above all where it was found with X-rays, which hardly see H and put it too near the atom that it is bonded to."], "notes_on_the_results": {"notes": ["DFT reaches this structure both by itself and after a learned potential has taken the relaxation's first steps. No distortion of lower symmetry was looked for, except any that an order of spins or orbitals brings, so the crystal may be unstable against one.", "Its volume ends 6% smaller than in the measured structure from which it began. The calculation leaves out thermal and zero-point expansion.", "The strongest bonds, judged by their lengths, form separate CrC₉O₇NH₉ groups, and the shortest contact between those is H–O at 1.99 Å. Between atoms other than H it is N–O at 2.85 Å.", "The formation energy is relative to N₂ molecules, H₂ molecules, antiferromagnetic bcc Cr, graphite and O₂ molecules.", "No moments survive from a start with parallel spins.", "The band gap is indirect, from the zone-boundary point k = (0, 1, 0) to Γ. The least direct gap lies at Γ. Here k is in the reciprocal axes of the conventional cell."]}, "run_times": {"relaxation_and_ground_state": ["The learned potential PET-OMat, first guess at the structure, which DFT may not use (54 atoms): 40 s on 4 vCPUs (AMD EPYC).", "r²SCAN+rVV10 single point, 2 runs (54 atoms, 18 k-points, spin-polarised): 14 to 57 s each on 16 vCPUs.", "r²SCAN+rVV10 relaxation, 5 runs (54 atoms): from 11 s (18 k-points, 2 steps) to 70 s (18 k-points, 14 steps) on 16 vCPUs, summing to 2.7 min.", "r²SCAN+rVV10 single point with band energies, 2 runs (54 atoms, 18 k-points): 11 s (bands at 18 k-points) and 48 s (bands at 60 k-points) on 16 vCPUs.", "Together these used 81 vCPU-minutes."]}}